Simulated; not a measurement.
{"subject": "Diffusion of one Cu adatom at an A step (with a square microfacet) of Pd(111)", "series": ["Adatoms at an A step (with a square microfacet) of Pd(111), in which the adatom changes", "Cu adatoms at an A step (with a square microfacet) of metals' close-packed faces, in which the substrate's metal changes"], "substrate": "The cell has Pd₈₀ and one adatom, in 10.96 × 11.30 Å at 90°, and is 24.4 Å high. It was cut from the fcc crystal (a = 3.875 Å in PBEsol), with close-packed rows along x, and its lowest 40 atoms are held. The slab is the vicinal (3 2 2) face, whose straight steps have no kinks and lie only four or five rows apart. The clean slab was relaxed in each semilocal method, also from one random shake, which found nothing lower by over 0.02 eV. No other reconstruction was tried, whatever the real face does.", "method": {"PBEsol": "Plane-wave PAW in the DFT code, with a cutoff of 420 eV (the middle of a smooth one), 3 × 3 k-points centred on Γ, Gaussian smearing of 0.15 eV extrapolated to zero, and a dipole correction. Sites and saddles were run without spin, unless a test of each found a lower magnetic state. Each site and saddle is converged to 0.03 eV/Å on DFT's own forces, and each saddle's DFT curvature along its path is negative or nearly zero, unless a doubt says otherwise. Forces had an SCF tolerance of 1e-6 eV an atom, which is looser than the default. Each energy had the default, and the program's search for lower electronic states. In a magnetic slab that search keeps the order of the slab's moments.", "r²SCAN+rVV10": "Converged in the same way at its own lattice constant (+0.4%), with a cutoff of 450 eV. Its points began at PBEsol's, and it had no search of its own for other sites or paths.", "RPBE": "Converged in the same way at its own lattice constant (+2.7%), with a cutoff of 420 eV. Its points began at PBEsol's, and it had no search of its own for other sites or paths.", "search": "The learned potential PET-MAD-S v1.6.0, corrected to this case's 25 PBEsol points, proposed the structures. From 19 unlike places it found 7 sites and traced 5 paths between sites, and 3 exchanges with one surface atom, of which DFT followed the lowest if it came within about 0.6 eV of the hops. Every energy here is DFT's, but which sites a saddle joins, and the stability of each point in other directions, rest on that corrected potential.", "left_out": "The energies have no zero-point or thermal part, and no spin–orbit coupling. The cell is neutral, and the surface has no defects but those named."}, "known_errors": ["Against 5 measured barriers along steps, r²SCAN+rVV10's median error is 35% (0.27 eV), and against 10 measured Ehrlich–Schwoebel barriers it is 0.15 eV (120% of their mean size), with 0.68 eV the worst. PBEsol's are 39% and 136%, and RPBE's 30% and 98%. Always guessing the median measured value would err by 18% and 0.05 eV (44%), so both miss our marks. It was noticed afterwards that one measured descent probably counts from a trap at the step's brink. Counted so, r²SCAN+rVV10's median error falls to 0.10 eV (85%), which still misses. Real steps have kinks, at which descent can be easier. On flat faces, mostly of metals, r²SCAN+rVV10's barriers have a median error of 26% against 87 measurements, which misses our mark of 20%.", "Against 26 measured adsorption energies of metal atoms, nearly all on metals, r²SCAN+rVV10's median error is 26% (0.53 eV; always guessing the measured median gives 15%), and it binds too strongly in 21. That misses our mark of 10%.", "A harder search from other starts, begun on another potential, was made for 7 random cases of this sort (1 slower one had not ended, and may do worse). It changed none of 27 barriers by over 0.03 eV, and 1 more had a value in only one of the searches. Rearranged structures are only met by chance, and it met one over 0.1 eV below the usual search's lowest in none of those cases.", "In 4 random cases at steps, one more layer with a finer k-mesh and more vacuum changed barriers by a mean of 0.02 eV (4% of their mean size) and at most 0.05 eV, and adsorption energies by a mean of 0.01 eV (1% or less of their mean size) and at most 0.01 eV. It changed one case's Ehrlich–Schwoebel barriers by more, from +0.09 to -0.06 eV by a hop, and from -0.07 to -0.16 by exchange. Wider terraces weren't tried. "], "meanings": "An adsorption energy is from the clean slab and the free atom, and is negative where the atom binds. The terrace's hop runs along the step, between the first and second rows behind the edge's own. A barrier for descending counts from the lowest site at the brink, or from the terrace's if the brink has none. An Ehrlich–Schwoebel barrier is the descent's saddle less that of the terrace's hop. In an exchange the adatom takes the place of an atom of the edge, and pushes it out to the step's foot. Exchange on the terrace and along the foot isn't covered, though on some (100) faces it is the terrace's easier move.", "doubts": ["Some of these results are doubtful; see the notes after them."], "energies_eV": {"barrier for hopping on the terrace": {"PBEsol": 0.126, "r²SCAN+rVV10": 0.128, "RPBE": 0.106}, "barrier for hopping along the step's foot": {"PBEsol": 0.497, "r²SCAN+rVV10": 0.463, "RPBE": 0.402}, "barrier for descending by a hop": {"PBEsol": 0.523, "r²SCAN+rVV10": 0.549, "RPBE": 0.415}, "Ehrlich–Schwoebel barrier, by a hop": {"PBEsol": 0.402, "r²SCAN+rVV10": 0.466, "RPBE": 0.322}, "barrier for descending by exchange": {"PBEsol": 0.491, "r²SCAN+rVV10": 0.436, "RPBE": 0.419}, "Ehrlich–Schwoebel barrier, by exchange": {"PBEsol": 0.37, "r²SCAN+rVV10": 0.352, "RPBE": 0.326}, "energy at the step's foot, from the terrace": {"PBEsol": -0.796, "r²SCAN+rVV10": -0.793, "RPBE": -0.62}, "adsorption energy at the step's foot": {"PBEsol": -4.064, "r²SCAN+rVV10": -4.088, "RPBE": -3.038}}, "agreement_between_methods": ["The barrier for hopping along the step's foot spans 0.095 eV among these 3 methods, or 21% of their mean size.", "The adsorption energy at the step's foot spans 1.050 eV among these 3 methods, or 28% of their mean size.", "Of descent by a hop and descent by exchange, descent by exchange is lower in PBEsol and r²SCAN+rVV10, while the two lie within 0.02 eV in RPBE.", "They agree on the sign of each energy that more than one of them gives."], "rates_per_second": {"about": "At 25, 100, 250 and 400 °C, for crossing one copy of that saddle from the site that its barrier counts from, by transition-state theory with no tunnelling or recrossing. Every method takes PBEsol's prefactors, which treat the adatom alone, on a held slab, as a quantum harmonic oscillator. The prefactors haven't been checked against measurements, and an error of 0.1 eV in a barrier changes a rate 49-fold at 25 °C and 5.6-fold at 400 °C.", "hopping on the terrace": {"prefactor": "2.3e12, 2.3e12, 2.3e12, 2.3e12 (from vibrations of 3.0, 3.1 and 5.8 THz at the site, and 4.0 and 5.9 THz across the saddle)", "note": "The barrier is under 3 kT from 250 °C in PBEsol, r²SCAN+rVV10 and RPBE. The motion is then no longer by separate hops, and the rate is only a scale.", "PBEsol": "1.7e10, 4.5e10, 1.4e11, 2.6e11", "r²SCAN+rVV10": "1.5e10, 4.2e10, 1.3e11, 2.5e11", "RPBE": "3.6e10, 8.4e10, 2.1e11, 3.6e11", "fastest_over_slowest": "2.4, 2, 1.6, 1.5"}, "hopping along the step's foot": {"prefactor": "4.6e12, 4.6e12, 4.6e12, 4.6e12 (from vibrations of 3.8, 4.0 and 5.2 THz at the site, and 3.0 and 5.9 THz across the saddle)", "PBEsol": "1.8e4, 8.9e5, 7.5e7, 8.7e8", "r²SCAN+rVV10": "6.9e4, 2.6e6, 1.6e8, 1.6e9", "RPBE": "7.4e5, 1.7e7, 6.1e8, 4.5e9", "fastest_over_slowest": "40, 19, 8.2, 5.1"}, "descending by a hop": {"prefactor": "2.4e12, 2.4e12, 2.4e12, 2.4e12 (from vibrations of 3.0, 3.1 and 5.8 THz at the site, and 3.9 and 5.6 THz across the saddle)", "PBEsol": "3.5e3, 2.1e5, 2.2e7, 3.0e8", "r²SCAN+rVV10": "1.3e3, 9.4e4, 1.3e7, 1.9e8", "RPBE": "2.4e5, 6.1e6, 2.4e8, 1.9e9", "fastest_over_slowest": "1.8e2, 65, 20, 10"}, "descending by exchange": {"prefactor": "2.3e12, 2.3e12, 2.3e12, 2.3e12 (assumed to be that for hopping on the terrace, so these rates may be tenfold off or more)", "PBEsol": "1.1e4, 5.3e5, 4.2e7, 4.8e8", "r²SCAN+rVV10": "9.6e4, 2.9e6, 1.4e8, 1.2e9", "RPBE": "1.9e5, 4.9e6, 2.1e8, 1.6e9", "fastest_over_slowest": "16, 9.4, 4.9, 3.5"}}, "sites_and_saddles_in_PBEsol": {"terrace site": {"nearest_neighbours_A": "2 Pd at 2.45, 1 Pd at 2.46", "distance_beyond_the_edge's_row_A": -3.88, "height_over_the_edge's_row_A": 1.93, "most_displaced_atom_of_the_slab": "Pd, by 0.06 Å", "adatom's_Bader_charge_e": 0.24, "adatom's_Hirshfeld_moment_muB": 0.0, "change_in_the_work_function_eV": -0.3, "atoms_around_the_adatom_A": "Cu 0.00 0.00 0.00; Pd 1.42 0.41 -1.95; Pd -1.42 0.41 -1.95; Pd 0.00 -1.95 -1.49; Pd 0.00 2.68 -2.36; Pd 2.74 -1.89 -1.49; Pd -2.74 -1.89 -1.49"}, "saddle on the terrace": {"energy_over_the_terrace_site_eV": 0.126, "nearest_neighbours_A": "2 Pd at 2.39, 1 Pd at 2.86", "distance_beyond_the_edge's_row_A": -3.44, "height_over_the_edge's_row_A": 1.92, "most_displaced_atom_of_the_slab": "Pd, by 0.13 Å", "adatom's_Bader_charge_e": 0.24, "adatom's_Hirshfeld_moment_muB": 0.0, "change_in_the_work_function_eV": -0.3, "adatom's_rough_share_of_the_motion_along_the_path": 0.96, "atoms_around_the_adatom_A": "Cu 0.00 0.00 0.00; Pd 0.70 0.89 -2.10; Pd -0.77 -1.57 -1.63; Pd 1.98 -1.42 -1.51; Pd -2.05 0.81 -1.95; Pd 0.64 -3.78 -1.20; Pd -0.71 3.13 -2.47; Pd 3.41 0.84 -2.02; Pd -3.48 -1.47 -1.59; Pd 0.65 -1.19 -3.92"}, "site at the brink": {"energy_over_the_terrace_site_eV": 0.005, "nearest_neighbours_A": "2 Pd at 2.45, 1 Pd at 2.46", "distance_beyond_the_edge's_row_A": -1.52, "height_over_the_edge's_row_A": 1.88, "most_displaced_atom_of_the_slab": "Pd, by 0.07 Å", "adatom's_Bader_charge_e": 0.22, "adatom's_Hirshfeld_moment_muB": 0.0, "change_in_the_work_function_eV": -0.29, "atoms_around_the_adatom_A": "Cu 0.00 0.00 0.00; Pd 1.41 0.45 -1.95; Pd -1.41 0.45 -1.95; Pd 0.00 -1.93 -1.53; Pd 0.00 2.71 -2.35; Pd 2.74 -1.85 -1.53; Pd -2.74 -1.86 -1.53"}, "saddle of the descent by a hop": {"energy_over_the_terrace_site_eV": 0.528, "nearest_neighbours_A": "2 Pd at 2.39", "distance_beyond_the_edge's_row_A": 0.95, "height_over_the_edge's_row_A": 1.65, "most_displaced_atom_of_the_slab": "Pd, by 0.06 Å", "adatom's_Bader_charge_e": 0.19, "adatom's_Hirshfeld_moment_muB": 0.0, "change_in_the_work_function_eV": -0.28, "adatom's_rough_share_of_the_motion_along_the_path": 0.98, "atoms_around_the_adatom_A": "Cu 0.00 0.00 0.00; Pd 1.43 0.60 -1.81; Pd -1.43 0.60 -1.81; Pd 0.00 2.87 -2.16; Pd 1.37 -1.52 -3.46; Pd -1.37 -1.52 -3.46; Pd 0.00 0.81 -4.07"}, "saddle of the descent by exchange": {"energy_over_the_terrace_site_eV": 0.496, "nearest_neighbours_A": "1 Pd at 2.36, 1 Pd at 2.37, 1 Pd at 2.58, 1 Pd at 2.61", "distance_beyond_the_edge's_row_A": -0.69, "height_over_the_edge's_row_A": 1.22, "most_displaced_atom_of_the_slab": "Pd, by 1.20 Å, with its neighbours 1 Cu at 2.36, 1 Pd at 2.48, 1 Pd at 2.53, 1 Pd at 2.72 Å", "adatom's_Bader_charge_e": 0.19, "adatom's_Hirshfeld_moment_muB": 0.0, "change_in_the_work_function_eV": -0.1, "adatom's_rough_share_of_the_motion_along_the_path": 0.41, "atoms_around_the_adatom_A": "Cu 0.00 0.00 0.00; Pd 1.06 -1.90 -0.92; Pd -1.03 1.50 -1.53; Pd 1.75 1.28 -1.40; Pd -2.26 -0.85 -0.99; Pd -0.90 -0.72 -3.23; Pd 3.37 -0.87 -0.99; Pd 1.78 -0.73 -3.26; Pd 0.42 1.63 -3.78; Pd 0.41 3.66 -1.89"}, "site at the step's foot": {"energy_over_the_terrace_site_eV": -0.796, "nearest_neighbours_A": "2 Pd at 2.47, 2 Pd at 2.58, 1 Pd at 2.64", "distance_beyond_the_edge's_row_A": 2.21, "height_over_the_edge's_row_A": -0.17, "most_displaced_atom_of_the_slab": "Pd, by 0.10 Å", "adatom's_Bader_charge_e": 0.23, "adatom's_Hirshfeld_moment_muB": 0.0, "change_in_the_work_function_eV": -0.07, "atoms_around_the_adatom_A": "Cu 0.00 0.00 0.00; Pd 1.44 0.09 -2.01; Pd -1.44 0.09 -2.01; Pd 1.37 2.16 -0.24; Pd -1.37 2.16 -0.24; Pd 0.00 -2.20 -1.46; Pd 0.00 2.41 -2.54; Pd 2.74 -2.23 -1.52; Pd -2.74 -2.23 -1.52"}, "saddle along the step's foot": {"energy_over_the_terrace_site_eV": -0.299, "nearest_neighbours_A": "1 Pd at 2.37, 2 Pd at 2.64, 1 Pd at 2.66", "distance_beyond_the_edge's_row_A": 2.81, "height_over_the_edge's_row_A": -0.19, "most_displaced_atom_of_the_slab": "Pd, by 0.22 Å", "adatom's_Bader_charge_e": 0.24, "adatom's_Hirshfeld_moment_muB": 0.0, "change_in_the_work_function_eV": -0.12, "adatom's_rough_share_of_the_motion_along_the_path": 0.94, "atoms_around_the_adatom_A": "Cu 0.00 0.00 0.00; Pd 0.00 0.70 -2.26; Pd -1.36 -1.63 -1.56; Pd 1.36 -1.63 -1.56; Pd 0.00 2.63 -0.36; Pd -2.74 0.66 -2.02; Pd 2.75 0.66 -2.02; Pd -2.73 2.74 -0.36; Pd 2.74 2.74 -0.36; Pd 0.00 -3.95 -1.18"}}, "clean_surface": {"work_function_eV": {"PBEsol": 5.22, "r²SCAN+rVV10": 5.1, "RPBE": 4.89}, "largest_Hirshfeld_moment_of_an_atom_muB": {"PBEsol": 0.0, "r²SCAN+rVV10": 0.48, "RPBE": 0.37}}, "free_atom": {"moment_muB": {"PBEsol": 1.0, "r²SCAN+rVV10": 1.0, "RPBE": 1.0}}, "notes_on_the_results": {"doubts": ["The clean slab is magnetic in r²SCAN+rVV10 (up to 0.48 μB on an atom) and RPBE (up to 0.37 μB on an atom), but not in PBEsol. That magnetism may be an error of the functional, which its values then carry."]}, "run_times": ["r²SCAN+rVV10 relaxation of a bulk metal in the DFT code (1 atoms): 9 s on 8 vCPUs (AMD EPYC).", "r²SCAN+rVV10 relaxation of a clean slab (80 atoms): 2,208 s on 16 vCPUs (AMD EPYC).", "PBEsol relaxation of a bulk metal in the DFT code (1 atoms): 7 s on 8 vCPUs (AMD EPYC).", "PBEsol relaxation of a clean slab, 2 runs (80 atoms): 190 to 697 s each on 16 vCPUs (Intel Xeon).", "search for sites and paths on the learned potential PET-MAD-S v1.6.0 (81 atoms): 270 s on 8 vCPUs (AMD EPYC).", "PBEsol single points that steer the search in the DFT code, 4 runs (81 atoms): 50 to 403 s each on 16 vCPUs (AMD EPYC, Intel Xeon).", "search for sites and paths on the learned potential PET-MAD-S v1.6.0, corrected to the DFT points so far, 2 runs (81 atoms): 548 to 565 s each on 8 vCPUs (AMD EPYC).", "PBEsol points that settle a minimum, and its search for lower states, in the DFT code, 3 runs (81 atoms): 379 to 763 s each on 16 vCPUs (AMD EPYC, Intel Xeon).", "PBEsol points that settle a saddle, and its search for lower states, in the DFT code, 4 runs (81 atoms): 374 to 801 s each on 16 vCPUs (AMD EPYC, Intel Xeon).", "PBEsol single point of a clean slab, with the search for lower states, in the DFT code (80 atoms): 1,566 s on 16 vCPUs (Intel Xeon).", "PBEsol states of a free atom in the DFT code (1 atoms): 11 s on 8 vCPUs (AMD EPYC).", "PBEsol single points for the adatom's vibrations in the DFT code, 6 runs (81 atoms): 178 to 329 s each on 16 vCPUs (AMD EPYC, AMD EPYC 9755).", "r²SCAN+rVV10 single point of a clean slab, with the search for lower states, in the DFT code (80 atoms): 817 s on 16 vCPUs (Intel Xeon 6975P-C).", "r²SCAN+rVV10 states of a free atom in the DFT code (1 atoms): 31 s on 8 vCPUs (AMD EPYC).", "r²SCAN+rVV10 points that settle a minimum, and its search for lower states, in the DFT code, 3 runs (81 atoms): 564 to 1,002 s each on 16 vCPUs (Intel Xeon).", "r²SCAN+rVV10 points that settle a saddle, and its search for lower states, in the DFT code, 4 runs (81 atoms): 731 to 1,914 s each on 16 vCPUs (AMD EPYC, Intel Xeon).", "RPBE relaxation of a bulk metal in the DFT code (1 atoms): 12 s on 8 vCPUs (AMD EPYC).", "RPBE relaxation of a clean slab, 2 runs (80 atoms): 157 to 721 s each on 16 vCPUs (AMD EPYC 9755).", "RPBE single point of a clean slab, with the search for lower states, in the DFT code (80 atoms): 716 s on 16 vCPUs (AMD EPYC 9755).", "RPBE states of a free atom in the DFT code (1 atoms): 11 s on 8 vCPUs (AMD EPYC).", "RPBE points that settle a minimum, and its search for lower states, in the DFT code, 3 runs (81 atoms): 345 to 469 s each on 16 vCPUs (AMD EPYC, Intel Xeon).", "RPBE points that settle a saddle, and its search for lower states, in the DFT code, 4 runs (81 atoms): 468 to 1,086 s each on 16 vCPUs (AMD EPYC, Intel Xeon)."]}